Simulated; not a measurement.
{"series": "Wurtzites with 3 Zn on cation sites and 1 anion vacancy, in a cell of 48 formula units, stress-free", "what_changes": "the host", "about": "These values are gathered from the members' own records, and the series may have further members that aren't given here. A pair of members is compared in the methods that have both. The methods disagree on it if two put it in opposite orders, each by more than any stated margin, and it's otherwise too close to tell if one is within that margin. Signs are counted likewise. A percentage is null where the mean size is within the margin. Agreement between methods doesn't show that they're right.", "quantities": [{"quantity": "the rock salt phase's energy over the wurtzite phase's, in meV per formula unit", "methods_and_checks": ["DFT, from structures that the learned potential PET-MAD proposed. Each semilocal functional has its own relaxations, and any other method is a single point on those of r²SCAN+rVV10. Rock salt's cations are always quasi-random. The nearest checks against measurements follow, for r²SCAN+rVV10. The dopant's share past which rock salt is lower than wurtzite, against where it first appears in films: 33% off on 4 values (mark 25%). This missed our marks. It's 49% against 35 to 40% in AlScN, 37% against 58% in ZnMgO, and 19% against 30% in AlCrN."], "members": [{"member": "AlN", "r²SCAN+rVV10": 285.5, "r²SCAN": 327.6, "PBEsol": 201.1, "LDA": 187.6, "HSE06": 282.6}, {"member": "GaN", "r²SCAN+rVV10": 800.0, "r²SCAN": 854.8, "PBEsol": 773.7, "LDA": 791.4, "HSE06": 864.0}, {"member": "Al0.75Sc0.25N", "r²SCAN+rVV10": 148.6, "r²SCAN": 194.1, "PBEsol": 73.5, "LDA": 51.9, "HSE06": 159.3}, {"member": "Al0.67Sc0.33N", "r²SCAN+rVV10": 98.3, "r²SCAN": 143.6, "PBEsol": 31.9, "LDA": 8.8, "HSE06": 111.5}], "agreement": {"margin": 2.0, "all methods": {"on_each_member's_sign": {"agree": 4, "disagree": 0}, "on_each_pair's_order": {"agree": 6, "disagree": 0}}, "r²SCAN against r²SCAN+rVV10": {"on_each_member's_sign": {"agree": 4, "disagree": 0}, "on_each_pair's_order": {"agree": 6, "disagree": 0}, "mean_difference": 46.9, "mean_absolute_difference_as_percent_of_the_mean_size": 14.1, "mean_absolute_difference_in_changes_between_members_as_percent_of_their_mean_size": 1.7}, "PBEsol against r²SCAN+rVV10": {"on_each_member's_sign": {"agree": 4, "disagree": 0}, "on_each_pair's_order": {"agree": 6, "disagree": 0}, "mean_difference": -63.0, "mean_absolute_difference_as_percent_of_the_mean_size": 18.9, "mean_absolute_difference_in_changes_between_members_as_percent_of_their_mean_size": 8.2}, "LDA against r²SCAN+rVV10": {"on_each_member's_sign": {"agree": 4, "disagree": 0}, "on_each_pair's_order": {"agree": 6, "disagree": 0}, "mean_difference": -73.2, "mean_absolute_difference_as_percent_of_the_mean_size": 22.0, "mean_absolute_difference_in_changes_between_members_as_percent_of_their_mean_size": 12.3}, "HSE06 against r²SCAN+rVV10": {"on_each_member's_sign": {"agree": 4, "disagree": 0}, "on_each_pair's_order": {"agree": 6, "disagree": 0}, "mean_difference": 21.3, "mean_absolute_difference_as_percent_of_the_mean_size": 6.8, "mean_absolute_difference_in_changes_between_members_as_percent_of_their_mean_size": 9.1}}}, {"quantity": "the wurtzite phase's gap, in eV", "methods_and_checks": ["DFT, from structures that the learned potential PET-MAD proposed. Each semilocal functional has its own relaxations, and any other method is a single point on those of r²SCAN+rVV10. The gap counts a defect's level. The nearest checks against measurements follow. The HSE06 gap, against AlScN, AlBN, AlYN and ZnMgO films: 12% off on 13 values (mark 10%); the changes are 39% off; 7 of 8 go the right way. This missed our marks."], "members": [{"member": "AlN", "r²SCAN+rVV10": 1.72, "r²SCAN": 1.82, "PBEsol": 1.44, "LDA": 1.45, "HSE06": 2.52}, {"member": "GaN", "r²SCAN+rVV10": 1.1, "r²SCAN": 1.19, "PBEsol": 0.87, "LDA": 0.86, "HSE06": 1.86}, {"member": "Al0.75Sc0.25N", "r²SCAN+rVV10": 2.03, "r²SCAN": 2.11, "PBEsol": 1.74, "LDA": 1.76, "HSE06": 2.75}, {"member": "Al0.67Sc0.33N", "r²SCAN+rVV10": 1.83, "r²SCAN": 1.89, "PBEsol": 1.58, "LDA": 1.59, "HSE06": 2.49}], "agreement": {"margin": 0.03, "all methods": {"on_each_member's_sign": {"agree": 4, "disagree": 0}, "on_each_pair's_order": {"agree": 5, "disagree": 0, "too_close_to_tell": 1}}, "r²SCAN against r²SCAN+rVV10": {"on_each_member's_sign": {"agree": 4, "disagree": 0}, "on_each_pair's_order": {"agree": 6, "disagree": 0}, "mean_difference": 0.0825, "mean_absolute_difference_as_percent_of_the_mean_size": 4.9, "mean_absolute_difference_in_changes_between_members_as_percent_of_their_mean_size": 4.5}, "PBEsol against r²SCAN+rVV10": {"on_each_member's_sign": {"agree": 4, "disagree": 0}, "on_each_pair's_order": {"agree": 6, "disagree": 0}, "mean_difference": -0.262, "mean_absolute_difference_as_percent_of_the_mean_size": 15.7, "mean_absolute_difference_in_changes_between_members_as_percent_of_their_mean_size": 7.2}, "LDA against r²SCAN+rVV10": {"on_each_member's_sign": {"agree": 4, "disagree": 0}, "on_each_pair's_order": {"agree": 6, "disagree": 0}, "mean_difference": -0.255, "mean_absolute_difference_as_percent_of_the_mean_size": 15.3, "mean_absolute_difference_in_changes_between_members_as_percent_of_their_mean_size": 4.1}, "HSE06 against r²SCAN+rVV10": {"on_each_member's_sign": {"agree": 4, "disagree": 0}, "on_each_pair's_order": {"agree": 5, "disagree": 0, "too_close_to_tell": 1}, "mean_difference": 0.735, "mean_absolute_difference_as_percent_of_the_mean_size": 44.0, "mean_absolute_difference_in_changes_between_members_as_percent_of_their_mean_size": 15.9}}}, {"quantity": "the barrier to uniform reversal by the layered hexagonal structure, in meV per formula unit", "methods_and_checks": ["DFT, from structures that the learned potential PET-MAD proposed. Each semilocal functional has its own relaxations, and any other method is a single point on those of r²SCAN+rVV10. A barrier is its top over the starting state, so it leaves out the larger climb from any lower structure on the way. Barriers have no measured values. The nearest checks against measurements follow, for r²SCAN+rVV10. The steepest slope of a uniform reversal's energy against its polarisation, in stress-free cells, against alloy films' coercive fields: 4.0 times as large on 9 values (mark 50%). This missed our marks. In clamped AlScN it's 6 times. Films switch by nuclei and moving walls. That slope's relative changes, against those of coercive fields: the changes are 39% off; 12 of 14 go the right way. This met our marks."], "members": [{"member": "AlN", "r²SCAN+rVV10": 194.0, "r²SCAN": 203.2, "PBEsol": 166.6, "LDA": 165.9, "HSE06": 193.5}, {"member": "GaN", "r²SCAN+rVV10": 441.5, "r²SCAN": 448.4, "PBEsol": 421.2, "LDA": 438.1, "HSE06": 444.6}, {"member": "Al0.75Sc0.25N", "r²SCAN+rVV10": 121.3, "r²SCAN": 130.8, "PBEsol": 90.8, "LDA": 85.3, "HSE06": 121.3}, {"member": "Al0.67Sc0.33N", "r²SCAN+rVV10": 90.6, "r²SCAN": 99.4, "PBEsol": 63.1, "LDA": 56.9, "HSE06": 90.7}], "agreement": {"margin": 2.0, "all methods": {"on_each_member's_sign": {"agree": 4, "disagree": 0}, "on_each_pair's_order": {"agree": 6, "disagree": 0}}, "r²SCAN against r²SCAN+rVV10": {"on_each_member's_sign": {"agree": 4, "disagree": 0}, "on_each_pair's_order": {"agree": 6, "disagree": 0}, "mean_difference": 8.6, "mean_absolute_difference_as_percent_of_the_mean_size": 4.1, "mean_absolute_difference_in_changes_between_members_as_percent_of_their_mean_size": 0.7}, "PBEsol against r²SCAN+rVV10": {"on_each_member's_sign": {"agree": 4, "disagree": 0}, "on_each_pair's_order": {"agree": 6, "disagree": 0}, "mean_difference": -26.4, "mean_absolute_difference_as_percent_of_the_mean_size": 12.5, "mean_absolute_difference_in_changes_between_members_as_percent_of_their_mean_size": 2.7}, "LDA against r²SCAN+rVV10": {"on_each_member's_sign": {"agree": 4, "disagree": 0}, "on_each_pair's_order": {"agree": 6, "disagree": 0}, "mean_difference": -25.3, "mean_absolute_difference_as_percent_of_the_mean_size": 11.9, "mean_absolute_difference_in_changes_between_members_as_percent_of_their_mean_size": 9.2}, "HSE06 against r²SCAN+rVV10": {"on_each_member's_sign": {"agree": 4, "disagree": 0}, "on_each_pair's_order": {"agree": 6, "disagree": 0}, "mean_difference": 0.675, "mean_absolute_difference_as_percent_of_the_mean_size": 0.4, "mean_absolute_difference_in_changes_between_members_as_percent_of_their_mean_size": 1.0}}}, {"quantity": "the barrier on the lowest free path found, in meV per formula unit", "methods_and_checks": ["DFT, from structures that the learned potential PET-MAD proposed. Each semilocal functional has its own relaxations, and any other method is a single point on those of r²SCAN+rVV10. A barrier is its top over the starting state, so it leaves out the larger climb from any lower structure on the way. On a free path the rows of atoms needn't reverse in step, so its barrier depends on the cell's size. The main method is r²SCAN+rVV10. The other methods have only the saddle that is highest in the main one. Barriers have no measured values. The nearest checks against measurements follow, for r²SCAN+rVV10. The steepest slope of a uniform reversal's energy against its polarisation, in stress-free cells, against alloy films' coercive fields: 4.0 times as large on 9 values (mark 50%). This missed our marks. In clamped AlScN it's 6 times. Films switch by nuclei and moving walls. That slope's relative changes, against those of coercive fields: the changes are 39% off; 12 of 14 go the right way. This met our marks."], "members": [{"member": "AlN", "r²SCAN+rVV10": 83.4, "r²SCAN": 80.0, "PBEsol": 81.4, "LDA": 84.6, "HSE06": 80.2}, {"member": "GaN", "r²SCAN+rVV10": 110.1, "r²SCAN": 103.9, "PBEsol": 103.0, "LDA": 110.6, "HSE06": 99.8}, {"member": "Al0.75Sc0.25N", "r²SCAN+rVV10": 73.4, "r²SCAN": 72.9, "PBEsol": 67.0, "LDA": 67.6, "HSE06": 71.9}, {"member": "Al0.67Sc0.33N", "r²SCAN+rVV10": 62.7, "r²SCAN": 59.9, "PBEsol": 59.4, "LDA": 60.1, "HSE06": 58.6}], "agreement": {"margin": 2.0, "all methods": {"on_each_member's_sign": {"agree": 4, "disagree": 0}, "on_each_pair's_order": {"agree": 6, "disagree": 0}}, "r²SCAN against r²SCAN+rVV10": {"on_each_member's_sign": {"agree": 4, "disagree": 0}, "on_each_pair's_order": {"agree": 6, "disagree": 0}, "mean_difference": -3.22, "mean_absolute_difference_as_percent_of_the_mean_size": 3.9, "mean_absolute_difference_in_changes_between_members_as_percent_of_their_mean_size": 11.6}, "PBEsol against r²SCAN+rVV10": {"on_each_member's_sign": {"agree": 4, "disagree": 0}, "on_each_pair's_order": {"agree": 6, "disagree": 0}, "mean_difference": -4.7, "mean_absolute_difference_as_percent_of_the_mean_size": 5.7, "mean_absolute_difference_in_changes_between_members_as_percent_of_their_mean_size": 12.1}, "LDA against r²SCAN+rVV10": {"on_each_member's_sign": {"agree": 4, "disagree": 0}, "on_each_pair's_order": {"agree": 6, "disagree": 0}, "mean_difference": -1.68, "mean_absolute_difference_as_percent_of_the_mean_size": 3.1, "mean_absolute_difference_in_changes_between_members_as_percent_of_their_mean_size": 15.8}, "HSE06 against r²SCAN+rVV10": {"on_each_member's_sign": {"agree": 4, "disagree": 0}, "on_each_pair's_order": {"agree": 6, "disagree": 0}, "mean_difference": -4.78, "mean_absolute_difference_as_percent_of_the_mean_size": 5.8, "mean_absolute_difference_in_changes_between_members_as_percent_of_their_mean_size": 17.9}}}, {"quantity": "the polarisation that reverses by the layered hexagonal structure, in μC/cm²", "methods_and_checks": ["DFT, from structures that the learned potential PET-MAD proposed. Each semilocal functional has its own relaxations, and any other method is a single point on those of r²SCAN+rVV10. The nearest checks against measurements follow, for r²SCAN+rVV10. The polarisation, against the remanent one of AlScN, AlBN, AlYN, AlGdN, GaScN and ZnMgO films: 7% off on 15 values (mark 10%); the changes are 37% off; 6 of 6 go the right way. This met our marks."], "members": [{"member": "AlN", "r²SCAN+rVV10": 128.7, "r²SCAN": 128.5, "PBEsol": 127.7, "LDA": 129.8}, {"member": "GaN", "r²SCAN+rVV10": 130.8, "r²SCAN": 130.1, "PBEsol": 130.4, "LDA": 133.2}, {"member": "Al0.75Sc0.25N", "r²SCAN+rVV10": 114.0, "r²SCAN": 114.3, "PBEsol": 113.0, "LDA": 114.1}, {"member": "Al0.67Sc0.33N", "r²SCAN+rVV10": 106.2, "r²SCAN": 107.0, "PBEsol": 104.4, "LDA": 104.5}], "agreement": {"margin": 0.3, "all methods": {"on_each_member's_sign": {"agree": 4, "disagree": 0}, "on_each_pair's_order": {"agree": 6, "disagree": 0}}, "r²SCAN against r²SCAN+rVV10": {"on_each_member's_sign": {"agree": 4, "disagree": 0}, "on_each_pair's_order": {"agree": 6, "disagree": 0}, "mean_difference": 0.05, "mean_absolute_difference_as_percent_of_the_mean_size": 0.4, "mean_absolute_difference_in_changes_between_members_as_percent_of_their_mean_size": 5.6}, "PBEsol against r²SCAN+rVV10": {"on_each_member's_sign": {"agree": 4, "disagree": 0}, "on_each_pair's_order": {"agree": 6, "disagree": 0}, "mean_difference": -1.05, "mean_absolute_difference_as_percent_of_the_mean_size": 0.9, "mean_absolute_difference_in_changes_between_members_as_percent_of_their_mean_size": 4.7}, "LDA against r²SCAN+rVV10": {"on_each_member's_sign": {"agree": 4, "disagree": 0}, "on_each_pair's_order": {"agree": 6, "disagree": 0}, "mean_difference": 0.475, "mean_absolute_difference_as_percent_of_the_mean_size": 1.1, "mean_absolute_difference_in_changes_between_members_as_percent_of_their_mean_size": 15.0}}}]}